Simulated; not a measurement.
{"formula": "Na2UF8", "space_group": "I4/mmm", "property": "elastic stiffness", "method": {"name": "r²SCAN, from the stresses under strains of about 1% with the atoms relaxed, at 0 K", "program": "dft", "known_error": "In our tests of r²SCAN on semiconductors and insulators without moments, the bulk modulus was typically 6% from the measured one (167 crystals), and the shear modulus 4%, mostly too high (57)."}, "notes": ["The constants are the independent ones, in Voigt's notation, with x along a and y in the plane of a and b.", "The first three moduli are a polycrystal's, as Hill's means of Reuss's and Voigt's bounds, and they give the sound speeds and the Debye temperature. The hydrostatic bulk modulus is a single crystal's, in the limit of zero pressure. The minimum conductivity is Cahill's estimate of what vibrations alone would carry in the same solid fully disordered, at high temperature, and isn't the crystal's.", "An elastically stable crystal can still have unstable vibrations.", "The values leave out spin–orbit coupling.", "The remaining notes are on the crystal's structure and ground state.", "In our tests against measurement, r²SCAN bound uranium's fluorides and chlorides too strongly, by 0.06 to 0.24 eV per atom, and most at its highest valences.", "Where empty 5f levels set the gap, that in r²SCAN can be far narrower than a hybrid functional's, and we haven't tested it against measurement.", "With spin–orbit coupling a gap in r²SCAN is usually too narrow, so it needn't be nearer the real one than the gap without."], "caution": "Some of these results are doubtful; see the notes after them.", "values": {"bulk_modulus_GPa": 28.2, "shear_modulus_GPa": 12.2, "young_modulus_GPa": 32.1, "poisson_ratio": 0.31, "elastically_stable": true, "elastic_constants_GPa": {"C11": 39.5, "C12": 11.3, "C13": 20.8, "C33": 97.0, "C44": 14.7, "C66": 3.7}, "density_g_per_cm3": 4.58, "hydrostatic_bulk_modulus_GPa": 25.1, "bulk_modulus_bounds_GPa": [25.1, 31.3], "shear_modulus_bounds_GPa": [9.6, 14.8], "universal_anisotropy_index": 2.9, "bulk_over_shear_modulus": 2.31, "young_moduli_along_x_y_z_GPa": [33.7, 33.7, 80.0], "linear_compressibilities_along_x_y_z_per_TPa": [18.8, 18.8, 2.26], "longitudinal_sound_speed_km_per_s": 3.12, "transverse_sound_speed_km_per_s": 1.63, "mean_sound_speed_km_per_s": 1.83, "debye_temperature_K": 224, "minimum_lattice_thermal_conductivity_W_per_m_K": 0.6}, "structure": {"cell": {"a": 5.497, "c": 10.466}, "sites": [["Na", "4d", 0, 0.5, 0.25], ["U", "2a", 0, 0, 0], ["F", "16m", 0.2215, 0.2215, 0.1182]], "relaxed_in": "r²SCAN", "starting_structure": "a calculated one from the Materials Project"}, "ground_state": {"method": "r²SCAN", "program": "dft", "energy_above_hull_meV_per_atom": 0, "magnetic_order": "none"}, "notes_on_the_results": {"notes": ["The crystal is so anisotropic that its polycrystal's shear modulus, and what follows from that, is only a rough guide."]}, "run_times": {"this_property": ["r²SCAN relaxation in a fixed cell for the elastic constants, 4 runs (11 atoms, 147 k-points): from 15 s (4 steps) to 20 s (5 steps) on 16 vCPUs (AMD EPYC), summing to 71 s.", "r²SCAN relaxation in a fixed cell for the elastic constants (11 atoms, 147 k-points, 1 step): 8 s on 4 vCPUs (AMD EPYC).", "Together these used 19 vCPU-minutes."]}}